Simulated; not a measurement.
{"formula": "K2Zn(SeO4)2·6H2O", "space_group": "P2_1/c", "property": "elastic stiffness", "method": {"name": "r²SCAN, from the stresses under strains of about 1% with the atoms relaxed, at 0 K", "program": "dft", "known_error": "In our tests of r²SCAN on semiconductors and insulators without moments, the bulk modulus was typically 6% from the measured one (167 crystals), and the shear modulus 4%, mostly too high (57)."}, "notes": ["The constants are the independent ones, in Voigt's notation, with x along a and y in the plane of a and b.", "The first three moduli are a polycrystal's, as Hill's means of Reuss's and Voigt's bounds, and they give the sound speeds and the Debye temperature. The hydrostatic bulk modulus is a single crystal's, in the limit of zero pressure. The minimum conductivity is Cahill's estimate of what vibrations alone would carry in the same solid fully disordered, at high temperature, and isn't the crystal's.", "An elastically stable crystal can still have unstable vibrations.", "The remaining notes are on the crystal's structure and ground state.", "The gap in r²SCAN is typically 20 to 30% too narrow, by our tests."], "values": {"bulk_modulus_GPa": 26.9, "shear_modulus_GPa": 11.1, "young_modulus_GPa": 29.4, "poisson_ratio": 0.32, "elastically_stable": true, "elastic_constants_GPa": {"C11": 37.8, "C12": 19.8, "C13": 21.4, "C22": 42.2, "C23": 16.5, "C33": 47.8, "C44": 9.7, "C55": 16.4, "C66": 8.7, "C15": -4.4, "C25": 0.3, "C35": 0.0, "C46": -0.2}, "density_g_per_cm3": 2.61, "hydrostatic_bulk_modulus_GPa": 26.7, "bulk_modulus_bounds_GPa": [26.7, 27.0], "shear_modulus_bounds_GPa": [10.7, 11.6], "universal_anisotropy_index": 0.47, "bulk_over_shear_modulus": 2.41, "young_moduli_along_x_y_z_GPa": [22.8, 30.7, 34.5], "linear_compressibilities_along_x_y_z_per_TPa": [14.4, 13.0, 9.98], "longitudinal_sound_speed_km_per_s": 4.0, "transverse_sound_speed_km_per_s": 2.07, "mean_sound_speed_km_per_s": 2.32, "debye_temperature_K": 309, "minimum_lattice_thermal_conductivity_W_per_m_K": 0.91}, "structure": {"cell": {"a": 6.278, "b": 12.307, "c": 9.134, "beta": 103.84}, "sites": [["K", "4e", 0.3407, 0.162, 0.6388], ["Zn", "2a", 0, 0, 0], ["H", "4e", 0.0049, 0.1884, 0.8592], ["H", "4e", 0.073, 0.5991, 0.7648], ["H", "4e", 0.0987, 0.123, 0.2517], ["H", "4e", 0.3175, 0.0833, 0.2132], ["H", "4e", 0.3342, 0.5558, 0.398], ["H", "4e", 0.3327, 0.6398, 0.5277], ["Se", "4e", 0.2761, 0.6333, 0.0856], ["O", "4e", 0.0325, 0.6741, 0.1038], ["O", "4e", 0.036, 0.1141, 0.8308], ["O", "4e", 0.1697, 0.1112, 0.1685], ["O", "4e", 0.254, 0.5679, 0.9261], ["O", "4e", 0.2936, 0.5647, 0.4948], ["O", "4e", 0.3908, 0.5517, 0.2256], ["O", "4e", 0.4392, 0.7391, 0.0904]], "relaxed_in": "r²SCAN", "starting_structure": "a measured one from the Crystallography Open Database"}, "ground_state": {"method": "r²SCAN", "program": "dft", "energy_above_hull_meV_per_atom": 0, "magnetic_order": "none"}, "run_times": {"this_property": ["r²SCAN relaxation in a fixed cell for the elastic constants, 9 runs (62 atoms, 36 k-points): from 31 s (6 steps) to 2.8 min (5 steps) on 16 vCPUs, summing to 11 min."]}}